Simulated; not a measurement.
{"formula": "Fe2O(CO3)2", "space_group": "C2/c", "property": "altermagnetism and spin splitting", "method": {"name": "r²SCAN+U+rVV10 (U = 2.5 eV on Fe)", "program": "dft", "known_error": "Its classing of a given order agreed with a second analysis for all 137 antiferromagnets in our tests, so it is as sure as the calculated order and structure."}, "notes": ["These values belong to the calculated collinear order, which may well not be the real one, and another order would have others.", "The remaining notes are on the crystal's structure and ground state.", "In our tests on oxides, the gap in r²SCAN with a U missed measured ones by 0.5 eV on average, and was about as often too wide as too narrow.", "r²SCAN+U+rVV10 can choose the wrong magnetic order, or give one to a crystal that really has none."], "caution": "The crystal's structure or ground state is in some doubt; see the notes after the results.", "structure": {"cell": {"a": 4.855, "b": 8.63, "c": 12.903, "beta": 92.27}, "sites": [["Fe", "8f", 0.05, 0.0862, 0.3822], ["C", "8f", 0.0665, 0.2386, 0.9052], ["O", "4e", 0, 0.0318, 0.25], ["O", "8f", 0.0592, 0.3649, 0.6122], ["O", "8f", 0.0603, 0.1174, 0.5592], ["O", "8f", 0.1758, 0.2731, 0.1093]], "relaxed_in": "r²SCAN+U+rVV10 (U = 2.5 eV on Fe)", "starting_structure": "a calculated one from the Alexandria database"}, "values": {"is_altermagnet": false, "largest_spin_moment_within_a_sphere_μB": 3.68, "best_other_order_less_best_altermagnet_meV_per_magnetic_atom": -5.2}, "ground_state": {"method": "r²SCAN+U+rVV10", "program": "dft", "energy_above_hull_meV_per_atom": 85, "magnetic_order": "antiferromagnetic"}, "notes_on_the_results": {"notes": ["In the calculated order, spins are opposed in all of the Fe–Fe pairs at 3.43 Å and in all at 4.53 Å. The real crystal's pattern can be another.", "It isn't an altermagnet, since an inversion takes one spin's atoms to the other's, which makes the two spins' bands the same at every k-point. Of the orders that were searched, the best altermagnet lies 5.2 meV per Fe higher. That compares the best order of each sort on the structure and k-points of the search's rougher runs, and so leaves out what each gains by relaxing.", "The remaining notes are on the crystal's structure and ground state.", "The crystal's relaxation began in space group P-1 with 22 atoms in the primitive cell, and ended within 0.03 Å of the higher symmetry of space group C2/c.", "The crystal's strongest bonds, judged by their lengths, formed layers before its relaxation, and now form a three-dimensional network.", "A non-collinear magnetic order, of which none was calculated, is likely to be lower."]}}